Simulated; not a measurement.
{"formula": "Sr2YBiO6", "space_group": "Pn-3", "property": "elastic stiffness", "method": {"name": "r²SCAN, from the stresses under small strains with the atoms relaxed, at 0 K", "program": "dft", "known_error": "In our tests of r²SCAN on semiconductors and insulators without moments, the bulk modulus was typically 6% from the measured one (167 crystals), and the shear modulus 4%, mostly too high (57)."}, "notes": ["The values leave out spin–orbit coupling.", "The remaining notes are on the crystal's structure and ground state.", "The gap in r²SCAN is typically 20 to 30% too narrow, by our tests."], "caution": "Some of these results are doubtful; see the notes after them.", "structure": {"origin_choice": 2, "cell": {"a": 8.437}, "sites": [["Sr", "2a", 0.25, 0.25, 0.25], ["Sr", "6d", 0.25, 0.75, 0.75], ["Y", "4b", 0, 0, 0], ["Bi", "4c", 0.5, 0.5, 0.5], ["O", "24h", 0.0342, 0.5412, 0.7579]], "relaxed_in": "r²SCAN", "starting_structure": "a calculated one from the Materials Project"}, "values": {"bulk_modulus_GPa": null, "shear_modulus_GPa": null, "young_modulus_GPa": null, "poisson_ratio": null, "elastically_stable": null, "elastic_constants_GPa": null, "density_g_per_cm3": 6.29}, "ground_state": {"method": "r²SCAN", "program": "dft", "energy_above_hull_meV_per_atom": 32, "magnetic_order": "none"}, "notes_on_the_results": {"notes": ["A strain of about 1% moves atoms by up to 0.77 Å, and that cell ends about 13 meV per atom below the relaxed crystal. So the crystal is unstable, or only a small barrier keeps it from a lower structure, and there are no reliable elastic constants. Atoms of the site O move furthest, one of them roughly along a, under the strain ε₂ = +1%, ε₅ = −1.5%.", "A linear fit to the stresses all the same gives, in GPa, C₁₁ = 233, C₁₂ = 82.0, C₄₄ = 42.3 (atoms relaxed under strains of about 1%). Hill's mean of those gives a bulk modulus of 132 GPa and a shear modulus of 53.4 GPa. These numbers may be far off, and don't count as results.", "That fit includes the lower structure's stress, so its numbers aren't this crystal's.", "The remaining notes are on the crystal's structure and ground state.", "The crystal lies 32 meV per atom above another structure of this formula, one built by analogy with a form of Sr₂DyBiO₆, in space group P2_1/c."]}, "run_times": {"this_property": ["r²SCAN relaxation in a fixed cell for the elastic constants, 2 runs (40 atoms, 32 k-points, 10 steps): 2.1 to 2.2 min each on 16 vCPUs (Intel Xeon)."]}}